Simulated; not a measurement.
{"formula": "Pt6InSb", "space_group": "P4/mmm", "property": "orbital make-up of the electronic states", "method": {"name": "r²SCAN, with Löwdin's projections of the states", "program": "our DFT code", "known_error": "In our tests on 61 crystals, our DFT code and VASP agreed within 0.05 eV on a centre and 1 point on a share nine times in ten, but another choice of orbitals often changes a share by 10 to 60% of itself, and typically moves a centre by 0.1 eV, or by 0.3 for an early metal's d and 0.7 for a metal's p."}, "notes": ["Our DFT code projects the states on free atoms' orbitals, made orthogonal by Löwdin's method, and our own script averages over energy, so counts and shares are approximate.", "A shell's centre is the mean energy of the middle 80% of its filled states, over all its element's atoms, and its marks are the means around their 10% and 90% points. Its count includes its share of the bonds, so a formally empty shell has one too.", "Energies are from the Fermi level, and states are counted down to −12 eV, or −17 for In 5s, In 5p, Sb 5s and Sb 5p. A shell may have gaps between its marks, so its centre is a mean and needn't be a level. Weight in a distant band can pull a mark far out, and the centre too.", "Densities of states are of both spins, and are converged to about 5%, except beside narrow peaks and in dips. Those at the Fermi level are averaged over about 0.1 eV, so beside a steep edge they take in its tail.", "The rest of the states lies in shells that aren't named, such as most elements' outer s, or in no orbital, as between the atoms. Most metals' empty p shells aren't projected on, so their neighbours' counts and shares take in part of that weight.", "These states are calculated without spin–orbit coupling, which would split In 5p, Pt 5d and Sb 5p."], "values": {"filled_shells": {"Pt 5d": {"electrons_per_atom": 9.0, "centre_eV": -3.45, "lower_mark_eV": -5.9, "upper_mark_eV": -1.2}, "In 5s": {"electrons_per_atom": 1.2, "centre_eV": -6.66, "lower_mark_eV": -9.3, "upper_mark_eV": -1.1}, "In 5p": {"electrons_per_atom": 2.0, "centre_eV": -5.06, "lower_mark_eV": -7.9, "upper_mark_eV": -2.3}, "Sb 5s": {"electrons_per_atom": 1.7, "centre_eV": -10.44, "lower_mark_eV": -12.6, "upper_mark_eV": -1.8}, "Sb 5p": {"electrons_per_atom": 2.9, "centre_eV": -6.11, "lower_mark_eV": -8.2, "upper_mark_eV": -2.6}}, "states_at_the_fermi_level_per_eV_per_atom": 0.35, "mean_states_per_eV_per_atom_in_ranges_from_the_fermi_level": {"−1.5 to 0 eV": 0.65, "−0.3 to 0 eV": 0.41, "0 to 0.3 eV": 0.26, "0 to 1.5 eV": 0.46}, "shares_at_the_fermi_level_percent": {"Pt 5d": 92, "Sb 5p": 5, "In 5p": 2, "the rest": 2}, "states_at_the_fermi_level_per_eV_per_atom_of_its_element": {"Pt 5d": 0.42, "In 5s": 0.001, "In 5p": 0.047, "Sb 5s": 0.002, "Sb 5p": 0.13}}, "structure": {"cell": {"a": 4.028, "c": 8.067}, "sites": [["Pt", "1a", 0, 0, 0], ["Pt", "1b", 0, 0, 0.5], ["Pt", "4i", 0, 0.5, 0.2502], ["In", "1c", 0.5, 0.5, 0], ["Sb", "1d", 0.5, 0.5, 0.5]], "relaxed_in": "r²SCAN", "starting_structure": "a calculated one from the Alexandria database"}, "ground_state": {"method": "r²SCAN", "program": "our DFT code", "energy_above_hull_meV_per_atom": 34, "magnetic_order": "none"}, "notes_on_the_results": {"notes": ["Within 1.5 eV of the Fermi level the density of states, per eV and atom and averaged over about 0.1 eV, is highest (1.58) at the lower end of that range. Within 1.5 eV of the Fermi level it is lowest (0.22) at +0.25 eV."]}, "run_times": {"this_property": ["Our DFT code, r²SCAN single point with density of states (8 atoms, 405 k-points, 2,048-point k-mesh for the density of states): 61 s on 4 vCPUs (AMD EPYC)."]}}